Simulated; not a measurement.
{"formula": "Zr2MoB6", "space_group": "P6/mmm", "property": "plasma frequency and Fermi velocity", "method": {"name": "r²SCAN", "program": "The DFT code and BoltzTraP2 26.3.1", "known_error": "In our tests on 28 metals, its plasma frequencies missed the measured ones by 13% in the median and were mostly too high, most of all in the magnets Fe and FeSn, at 1.7 and 2.6 times the measured."}, "notes": ["BoltzTraP2 interpolated the bands from 190 irreducible k-points. The sums over the Fermi surface are at 300 K, without spin–orbit coupling. The plasma frequency is Drude's, unscreened. All electrons are taken to have one mean free path λ, which isn't calculated. Correlations that make electrons heavier are left out.", "These are the figures of the magnetic order that is given, and can change much with that order.", "The remaining notes are on the crystal's structure and ground state.", "r²SCAN can give a metal moments that are too large, or that the real one lacks, and can choose the wrong order."], "caution": "The crystal's structure or ground state is in some doubt; see the notes after the results.", "structure": {"cell": {"a": 5.384, "c": 3.494}, "sites": [["Zr", "2c", "1/3", "2/3", 0], ["Mo", "1a", 0, 0, 0], ["B", "6k", 0.3287, 0, 0.5]], "relaxed_in": "r²SCAN", "starting_structure": "a calculated one from the Alexandria database"}, "values": {"plasma_frequency_eV": 5.79, "rms_fermi_velocity_1e5_m_per_s": 6.58, "resistivity_times_mean_free_path_1e-16_ohm_m2": 10.1, "lowest_plasma_frequency_eV": 5.55, "highest_plasma_frequency_eV": 5.91, "resistivity_times_mean_free_path_along_best_axis_1e-16_ohm_m2": 9.99, "resistivity_times_mean_free_path_along_worst_axis_1e-16_ohm_m2": 10.4, "spin_polarisation_of_current_percent": -16}, "ground_state": {"method": "r²SCAN", "program": "dft", "energy_above_hull_meV_per_atom": 69, "magnetic_order": "ferromagnetic", "kind_of_order_is_decided_in_this_method": false}, "notes_on_the_results": {"notes": ["The plasma frequency is 5.91 eV in the ab plane and 5.55 along c, with a root mean square of 5.79.", "The resistivity times λ is 9.99 × 10⁻¹⁶ Ω m² in the ab plane and 10.4 along c, with a harmonic mean of 10.1.", "The mean plasma frequency is 3.76 eV for the majority spin and 4.40 eV for the minority spin, which add in squares. In these sums the two spins have 0.14 and 0.15 states per eV and atom, with root-mean-square velocities of 6.21 and 6.90 × 10⁵ m/s. With one relaxation time, the current's spin polarisation is 16%, in favour of the minority spin.", "The remaining notes are on the crystal's structure and ground state.", "The magnetic order is undecided, since the lowest states are too close to rank with confidence."]}, "run_times": {"this_property": ["r²SCAN single point with band energies, 3 runs (9 atoms, 1,400 k-points, spin-polarised): from 11 s (bands at 190 k-points) to 19 s (bands at 84 k-points) on 16 vCPUs (Intel Xeon), summing to 45 s.", "BoltzTraP2, band interpolation and Boltzmann transport, 2 runs (9 atoms, 9 bands): 22 s (84 irreducible k-points) and 22 s (190 irreducible k-points) on 4 vCPUs (AMD EPYC).", "Together these used 15 vCPU-minutes."]}}